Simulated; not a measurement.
{"formula": "RbBSe3", "space_group": "P2_1/c", "property": "point defect", "of": {"defect": "Cl on Se's site", "site": ["Se", "4e", 0.0353, 0.6921, 0.8633]}, "method": {"name": "HSE06 supercell at one k-point, with the atoms held where r²SCAN+rVV10 left them after a search in PBEsol, and corrected for its size", "program": "VASP 6.6.1, with our DFT code for the band gap and the permittivities, and pydefect 0.10.1 for the correction", "known_error": "Twenty donors' levels were 0.13 eV from measured ones on average, but the eight deeper than 0.1 eV were 0.3 off and the worst 1.2; it binds localised holes less deeply than our study in r²SCAN, by up to 2 eV in the widest gaps."}, "notes": ["Charges from +1 to −1 were calculated, in a supercell of 60 atoms whose images lie 10.6 Å apart. There, at one mean-value k-point, away from Γ, VASP relaxed 13 defect structures with PBEsol, and then, with r²SCAN+rVV10, the best at each charge that the defect held. A relaxation stops, often at its first step in the second functional, once it is predicted to gain under 4 meV more in the first or 8 meV in the second, and that gain is counted. One that runs out of steps may have up to 50 meV left. The size correction (after Kumagai and Oba) uses a static permittivity of 6.1 to 9.7 by axis. Of three sites it is on the one that is lowest at a charge of +1, by 0.29 and 0.37 eV in PBEsol. Its other charges were started only there, and on another site its levels may differ.", "Only the nearest neighbours are listed, so longer bonds may be left out.", "The remaining notes are on the crystal's structure and ground state.", "The gap in r²SCAN+rVV10 is typically 20 to 30% too narrow, by our tests."], "caution": "Some of these results are doubtful; see the notes after them.", "values": {"host_band_gap_eV": 2.5, "stable_charges": [1, -1], "further_charges_may_be_stable": true, "transition_levels": [{"charges": "+1/-1", "above_valence_band_eV": 1.21, "below_conduction_band_eV": 1.29}]}, "structure": {"cell": {"a": 7.211, "b": 12.312, "c": 6.169, "beta": 105.11}, "sites": [["Rb", "4e", 0.2437, 0.0764, 0.2948], ["B", "4e", 0.1982, 0.7294, 0.1789], ["Se", "4e", 0.0353, 0.6921, 0.8633], ["Se", "4e", 0.2969, 0.5872, 0.3384], ["Se", "4e", 0.4427, 0.6805, 0.6767]], "relaxed_in": "r²SCAN+rVV10", "starting_structure": "a measured one from the Crystallography Open Database"}, "ground_state": {"method": "r²SCAN+rVV10", "program": "our DFT code", "energy_above_hull_meV_per_atom": 0, "magnetic_order": "none"}, "notes_on_the_results": {"notes": ["VASP then ran HSE06 on four of the defect's structures and on the perfect cell, with the atoms held. Those are the states that were stable in r²SCAN or might become so, and the hybrid hasn't tested any other charge. The valence-band top is the perfect cell's highest level, moved by r²SCAN's step from its k-point to the true top, and the gap of 2.5 eV is HSE06's by our DFT code.", "As the Fermi level rises through the gap, the defect's charge goes from +1 to −1. (+1/−1) lies 1.21 eV above the valence-band top and 1.29 eV below the conduction-band bottom. It takes more than one electron at once, but there the charge 0 lies 0.05 eV higher, so near that a negative U isn't shown.", "Counting from the valence-band top, the study from r²SCAN+rVV10's energies, in the same gap, has (+1/0) unsettled at 0.82 eV; (0/−1) at 1.35 eV. That study's energy at a charge of 0 isn't plain r²SCAN's, whose self-interaction tends to spread a carrier. The trapped hole's energy is taken from its orbital, as calculated in the same structure without that carrier.", "At a charge of +1, it has 1 B at 1.87 Å, where Se had 2 B at 2.05 to 2.07 Å (of which 1 B is now 3.08 Å away), and lies 0.4 Å off the site. At a charge of −1, it has 1 B at 1.89 Å, where Se had 2 B at 2.05 to 2.07 Å (of which 1 B is now 3.36 Å away), and lies 0.4 Å off the site, and one Se atom has moved 1.0 Å off its site.", "With self-interaction taken out, the study in r²SCAN traps a hole 1.35 eV from the valence-band top, at a charge of 0. Methods can differ by half an eV or more on such a carrier, even on one structure.", "HSE06 often makes so wide a gap too narrow, by a few tenths of an eV or, in the widest, by over 2 eV, so levels may lie further from one edge or both than is given, and one just inside the true gap may be missed."]}, "run_times": {"this_property": ["Our DFT code, r²SCAN single point (20 atoms, 18 k-points): 28 s on 4 vCPUs (AMD EPYC).", "Our DFT code, r²SCAN single point (20 atoms, 90 k-points): 13 s on 16 vCPUs (AMD EPYC).", "Our DFT code, r²SCAN single point with band energies, 3 runs (20 atoms, 18 k-points): from 12 s (bands at 24 k-points) to 17 s (bands at 60 k-points) on 16 vCPUs (AMD EPYC), summing to 42 s.", "Our DFT code, r²SCAN single point with band energies (20 atoms, 18 k-points, bands at 12 k-points): 42 s on 4 vCPUs (AMD EPYC).", "Our DFT code, HSE06 single point with band energies (20 atoms, 18 k-points, bands at 4 k-points): 1.8 min on 32 vCPUs (AMD EPYC).", "Our DFT code, r²SCAN single point with band energies (20 atoms, 40 k-points, bands at 4 k-points): 18 s on 4 vCPUs (AMD EPYC).", "Our DFT code, r²SCAN DFPT Γ-point phonons, permittivity and Born charges with their ground state (20 atoms, 40 k-points, further k-points of its own for the field's response): 3.2 min on 16 vCPUs (Intel Xeon).", "pydefect, finite-size charge corrections, 31 runs: 2 to 4 s each on 4 vCPUs (AMD EPYC), summing to 79 s.", "Its runs, timed or not, include those on the perfect crystal, and the semilocal search for the defect's structures."]}}